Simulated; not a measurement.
{"formula": "NiCr2Te2", "space_group": "Ibam", "property": "relaxed structure and formation energy", "method": {"name": "r²SCAN+rVV10", "program": "dft", "known_error": "On layered crystals in our tests, it missed measured formation enthalpies by 0.08 eV per atom and volumes by 1.9% on average. Its competing phases and elements may have used any of our builds. Put on one zero, their energies agreed within 0.13 meV per atom in nine of ten, but about one magnetic run in fifty ended in another state."}, "notes": ["A learned potential took the relaxation's first steps, and DFT finished it. No distortion of lower symmetry was looked for, except any that an order of spins or orbitals brings, so the crystal may be unstable against one.", "The values with spin–orbit coupling rest on a further run, with no atom moved and the spins started along c. All the others leave it out.", "The hull is built from a list of measured and predicted phases of these elements, in the same method. Most of those were relaxed by a learned potential and then loosely by DFT, which in a few left the potential's cell as it was.", "In our tests the cohesive energies of 22 transition metals missed by 0.4 eV per atom on average, and a compound carries its elements' errors in proportion.", "Our list of phases has no other structure of this formula, so none was compared.", "r²SCAN+rVV10 can give a metal moments that are too large, or that the real one lacks, and can choose the wrong order.", "r²SCAN's large moments on Cr made several metals' volumes over 5% too large in our tests.", "r²SCAN puts the magnetic metals Cr, Fe and Co too low in energy beside many of their compounds, so this crystal's energy above the hull may be too high."], "caution": "Some of these results are doubtful; see the notes after them.", "structure": {"cell": {"a": 6.252, "b": 13.348, "c": 4.919}, "sites": [["Ni", "4a", 0, 0, 0.25], ["Cr", "8j", 0.141, 0.4312, 0], ["Te", "8j", 0.2254, 0.1366, 0]], "relaxed_in": "r²SCAN+rVV10", "before_relaxation": {"source": "a calculated one from the Alexandria database", "space_group": "Ibam", "cell": {"a": 6.042, "b": 14.961, "c": 4.565}, "sites": [["Ni", "4a", 0, 0, 0.25], ["Cr", "8j", 0.1208, 0.4516, 0], ["Te", "8j", 0.2329, 0.1322, 0]]}}, "values": {"formation_energy_eV_per_atom": -0.203, "energy_above_hull_meV_per_atom": 116, "cohesive_energy_eV_per_atom": 3.69, "band_gap_eV": 0.0, "states_at_fermi_level_per_eV_per_atom": 0.21, "unenhanced_sommerfeld_coefficient_mJ_per_K2_per_mol_of_atoms": 0.49, "density_g_per_cm3": 6.76, "volume_Å3_per_atom": 20.53, "magnetic_order": "antiferromagnetic", "kind_of_order_is_decided_in_this_method": true, "net_moment_μB_per_formula_unit": 0.0, "formation_energy_with_spin_orbit_eV_per_atom": -0.196, "band_gap_with_spin_orbit_eV": 0.0, "states_at_fermi_level_with_spin_orbit_per_eV_per_atom": 0.22, "dimensions_of_bonding": 2, "is_polar": false, "nearest_neighbours_Å": {"Ni–Ni": 2.46, "Cr–Cr": 2.55, "Ni–Te": 2.61}, "neighbours": {"Ni": "2 Ni at 2.46 Å, 4 Te at 2.61 Å and 4 Cr at 2.72 Å [NiTe₄ tetrahedron, angles 91 to 124°]", "Cr": "5 Cr (1 at 2.55, 2 at 3.03 and 2 at 3.07 Å), 2 Ni at 2.72 Å and 4 Te (3 at 2.75 and 1 at 2.86 Å)", "Te": "2 Ni at 2.61 Å and 4 Cr (3 at 2.75 and 1 at 2.86 Å)"}, "lowest_mixture_of_other_formulas": [{"formula": "Cr3Te4", "space_group": "C2/m", "share_of_atoms": 0.7, "formation_energy_eV_per_atom": -0.456, "structure_is_from": "the Materials Project"}, {"formula": "Ni", "share_of_atoms": 0.2}, {"formula": "Cr", "share_of_atoms": 0.1}], "energy_above_that_mixture_meV_per_atom": 116}, "notes_on_the_results": {"notes": ["The states at the Fermi level are averaged over about 0.1 eV. Its bands overlap so little that this average may be what gives it most of them, so they and the Sommerfeld coefficient are only rough.", "Through its 4 Te, Ni shares edges with 2 Ni and 4 Cr, and corners with 8 Cr. Through its 4 Te, Cr shares edges with 2 Ni and 5 Cr, and corners with 4 Ni and 2 Cr (Cr–Te–Cr 127°).", "The strongest bonds, judged by their lengths, form layers, and the shortest contact between those is Te–Te at 3.91 Å.", "The formation energy is relative to ferromagnetic fcc Ni, antiferromagnetic bcc Cr and trigonal Te.", "In its magnetic order, a distortion strains the crystal by up to 0.3%, which is averaged out in the structure that is given.", "It has no gap, as the valence and conduction bands overlap, by at least 0.12 eV.", "With spin–orbit coupling it has no gap, as the valence and conduction bands overlap by at least 0.12 eV. Without it there is none, as they overlap by at least 0.12 eV. The two overlaps come from different k-points, so a change in them needn't all be the coupling's."]}, "run_times": {"relaxation_and_ground_state": ["The learned potential PET-OMat, first guess at the structure, which DFT may not use (10 atoms): 10 s on 4 vCPUs (Intel Xeon).", "r²SCAN+rVV10 single point, 4 runs (10 atoms): from 9 s to 14 s (both of those: 48 k-points, spin-polarised) on 4 vCPUs (AMD EPYC), summing to 44 s.", "r²SCAN+rVV10 single point, 36 runs: from 7 s (10 atoms, 240 k-points, spin-polarised, light settings) to 2.4 min (20 atoms, 288 k-points, spin-polarised) on 16 vCPUs, summing to 16 min.", "r²SCAN+rVV10 relaxation, 25 runs: from 17 s (10 atoms, 200 k-points, spin-polarised, 2 steps) to 3.3 min (20 atoms, 108 k-points, spin-polarised, 17 steps) on 16 vCPUs, summing to 21 min.", "r²SCAN+rVV10 single point with band energies, 3 runs (20 atoms, 240 k-points, spin-polarised): from 33 s (bands at 20 k-points) to 99 s (bands at 178 k-points) on 16 vCPUs, summing to 2.9 min.", "r²SCAN+rVV10 single point with density of states (20 atoms, 54 k-points, 432-point k-mesh for the density of states, spin-polarised): 61 s on 16 vCPUs (Intel Xeon).", "r²SCAN+rVV10+SOC single point with density of states (20 atoms, 54 k-points, 432-point k-mesh for the density of states): 2.9 min on 16 vCPUs (Intel Xeon).", "r²SCAN+rVV10+SOC single point with band energies (20 atoms, 54 k-points, bands at 12 k-points): 1.7 min on 16 vCPUs (Intel Xeon).", "Together these used 12 vCPU-hours."]}}